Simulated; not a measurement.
{"formula": "LiZnGe", "space_group": "P-6m2", "property": "relaxed structure and formation energy", "method": {"name": "r²SCAN", "program": "dft", "known_error": "On alloys and other crystals with few anions or none in our tests, it missed measured formation enthalpies by 0.05 eV per atom and volumes by 1.5% on average. Its competing phases and elements may have used one too. Put on one zero, their energies agreed within 0.13 meV per atom in nine of ten, but about one magnetic run in fifty ended in another state."}, "notes": ["A learned potential took the relaxation's first steps, and DFT finished it. No distortion of lower symmetry was looked for, except any that an order of spins or orbitals brings, so the crystal may be unstable against one.", "The hull is built from a list of measured and predicted phases of these elements, in the same method. Most of those were relaxed by a learned potential and then loosely by DFT, which in a few left the potential's cell as it was.", "The states at the Fermi level are averaged over about 0.1 eV.", "A label such as Li1 counts that element's sites, in the structure's order.", "The formation energy is relative to bcc Li, hcp Zn and diamond Ge."], "values": {"formation_energy_eV_per_atom": -0.272, "energy_above_hull_meV_per_atom": 0, "cohesive_energy_eV_per_atom": 2.58, "band_gap_eV": 0.0, "states_at_fermi_level_per_eV_per_atom": 0.16, "unenhanced_sommerfeld_coefficient_mJ_per_K2_per_mol_of_atoms": 0.37, "density_g_per_cm3": 4.99, "volume_Å3_per_atom": 16.09, "magnetic_order": "none", "dimensions_of_bonding": 3, "is_polar": false, "nearest_neighbours_Å": {"Zn–Ge": 2.44, "Li–Zn": 2.71, "Li–Ge": 2.75}, "neighbours": {"Li1": "6 Ge at 2.75 Å, 6 Zn at 3.11 Å and 2 Li at 3.11 Å", "Li2": "6 Zn (3 at 2.71 and 3 at 2.90 Å), 6 Ge (3 at 2.90 and 3 at 3.06 Å) and 2 Li at 3.11 Å", "Zn1": "3 Ge at 2.44 Å and 6 Li at 2.90 Å", "Zn2": "4 Ge (3 at 2.53 and 1 at 2.74 Å) and 6 Li (3 at 2.71 and 3 at 3.11 Å)", "Ge1": "5 Zn (3 at 2.44 and 2 at 2.74 Å) and 6 Li at 2.90 Å", "Ge2": "3 Zn at 2.53 Å, 1 Ge at 2.53 Å and 6 Li (3 at 2.75 and 3 at 3.06 Å)"}, "shortest_distances_of_other_pairs_Å": {"Zn–Zn": 3.67}, "lowest_mixture_of_other_formulas": [{"formula": "Li3Zn2Ge4", "space_group": "P6_3/mmc", "share_of_atoms": 0.647, "formation_energy_eV_per_atom": -0.266, "structure_is_by_analogy": true}, {"formula": "Li2ZnGe", "space_group": "P-3m1", "share_of_atoms": 0.183, "formation_energy_eV_per_atom": -0.386, "structure_is_from": "the Materials Project"}, {"formula": "Li2Zn11", "space_group": "Pm-3", "share_of_atoms": 0.17, "formation_energy_eV_per_atom": -0.131, "structure_is_by_analogy": true}], "energy_above_that_mixture_meV_per_atom": -7}, "measured": ["Measured at an unlisted temperature: a = 4.278 Å and c = 9.365 Å (Solid State Sciences 8, 208, 2006; COD 1528670). The relaxed volume is 2.5% smaller. In the measured cell, the relaxed fractional coordinates put every atom within 0.07 Å of its measured place.", "Measured: volume 16.49 Å³/atom (diffraction)."], "structure": {"cell": {"a": 4.23, "c": 9.344}, "sites": [["Li", "1a", 0, 0, 0], ["Li", "2g", 0, 0, 0.3334], ["Zn", "1d", "1/3", "2/3", 0.5], ["Zn", "2i", "2/3", "1/3", 0.2065], ["Ge", "1f", "2/3", "1/3", 0.5], ["Ge", "2h", "1/3", "2/3", 0.1356]], "relaxed_in": "r²SCAN", "before_relaxation": {"source": "a measured one from the Crystallography Open Database", "space_group": "P-6m2", "cell": {"a": 4.278, "c": 9.365}, "sites": [["Li", "1a", 0, 0, 0], ["Li", "2g", 0, 0, 0.34], ["Zn", "1d", "1/3", "2/3", 0.5], ["Zn", "2i", "2/3", "1/3", 0.2052], ["Ge", "1f", "2/3", "1/3", 0.5], ["Ge", "2h", "1/3", "2/3", 0.1367]]}}, "notes_on_the_results": {"notes": ["Another structure of this formula, one from the Materials Project in space group P3m1, lies 1 meV per atom above the crystal, which counts as a tie, and has nearly the same volume.", "The relaxed crystal is itself among the listed phases, one from the Materials Project, and the Materials Project or the COD lists a sample in its space group.", "No lower state came from starting with parallel spins."]}, "run_times": {"relaxation_and_ground_state": ["r²SCAN single point, 5 runs (9 atoms): from 10 s (108 k-points, spin-polarised) to 18 s (864 k-points) on 4 vCPUs (AMD EPYC), summing to 64 s.", "r²SCAN relaxation (9 atoms, 324 k-points, 5 steps): 16 s on 4 vCPUs (AMD EPYC).", "r²SCAN relaxation (9 atoms, 864 k-points, 4 steps): 12 s on 16 vCPUs (AMD EPYC).", "r²SCAN single point with band energies (9 atoms, 405 k-points, bands at 138 k-points): 16 s on 4 vCPUs (AMD EPYC).", "Together these used 9.6 vCPU-minutes."]}}